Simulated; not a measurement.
{"formula": "LiSrLa3MnO8", "space_group": "Amm2", "property": "Bader charges", "method": {"name": "r²SCAN+U (U = 1.7 eV on Mn), with Bader's analysis of the density", "program": "our DFT code", "known_error": "In our tests on over 100 crystals, our DFT code's and VASP's mean charges of an element differed by 0.01 e in the median, and by about 0.3 e at most, in perchlorates, where our DFT code's match a calculation with all the electrons."}, "notes": ["Sites are numbered by element in the order of the structure's list, and are given only where an element's atoms differ by 0.05 e or more.", "A Bader charge is not an oxidation state: in a salt it's usually smaller, and in an alloy it also counts how the atoms share the space.", "Our own script averages the atoms' charges, and gives any maximum of the density on a bond between two like atoms of a non-metal or metalloid to those atoms.", "The remaining notes are on the crystal's structure and ground state.", "In our tests on oxides, the gap in r²SCAN with a U missed measured ones by 0.5 eV on average, and was about as often too wide as too narrow.", "r²SCAN+U can choose the wrong magnetic order, or give one to a crystal that really has none."], "structure": {"cell": {"a": 5.389, "b": 5.373, "c": 12.629}, "sites": [["Li", "2a", 0, 0, 0], ["Sr", "2b", 0.5, 0, 0.1306], ["La", "2a", 0, 0, 0.3502], ["La", "2a", 0, 0, 0.6263], ["La", "2b", 0.5, 0, 0.8563], ["Mn", "2b", 0.5, 0, 0.4903], ["O", "2a", 0, 0, 0.1697], ["O", "2a", 0, 0, 0.8071], ["O", "2b", 0.5, 0, 0.3326], ["O", "2b", 0.5, 0, 0.6507], ["O", "8f", 0.257, 0.2443, 0.4868]], "relaxed_in": "r²SCAN+U (U = 1.7 eV on Mn)", "starting_structure": "a calculated one from the Materials Project"}, "values": {"mean_charges_e": {"Li": 0.89, "Sr": 1.59, "La": 2.1, "Mn": 1.94, "O": -1.34}, "charges_of_unlike_sites_e": {"O1": -1.43, "O2": -1.4, "O3": -1.34, "O4": -1.36, "O5": -1.3}, "mean_basin_volumes_Å3": {"Li": 2.7, "Sr": 15.8, "La": 17.9, "Mn": 6.4, "O": 13.0}}, "ground_state": {"method": "r²SCAN+U", "program": "our DFT code", "energy_above_hull_meV_per_atom": 5, "magnetic_order": "antiferromagnetic"}, "notes_on_the_results": {"notes": ["The remaining notes are on the crystal's structure and ground state.", "The crystal lies 5 meV per atom above another structure of this formula, one from the Materials Project in space group Cmcm."]}, "run_times": {"this_property": ["Our DFT code, r²SCAN+U single point with Bader charges (28 atoms, 150 k-points, spin-polarised): 3.2 min on 16 vCPUs (Intel Xeon)."]}}